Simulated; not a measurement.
{"formula": "ZnAs2", "space_group": "P2_1/c", "property": "relaxed structure and ground state", "method": {"name": "revPBE+D3", "program": "dft", "in_general": "The crystal is relaxed with density functional theory in a plane-wave PAW code, using revPBE+D3, with spin. That is revPBE, a GGA functional, with the D3(BJ) correction for dispersion forces. DFT starts from a learned potential's guess (PET-MAD or PET-OMat) where that lies near the starting structure, and from the starting structure too where the guess goes far. A few collinear magnetic orders are tried wherever a moment survives, and the relaxation keeps the starting symmetry unless such an order lowers it. All this is at 0 K, for perfectly ordered crystals, without zero-point energy, spin–orbit coupling or a Hubbard U."}, "values": {"volume_Å3_per_atom": 22.67, "density_g_per_cm3": 5.25, "formation_energy_eV_per_atom": -0.016, "band_gap_eV": 0.38, "least_direct_gap_eV": 0.38, "magnetic_order": "none"}, "structure": {"cell": {"a": 9.233, "b": 7.596, "c": 7.944, "beta": 102.45}, "sites": [["Zn", "4e", 0.0793, 0.2499, 0.3935], ["Zn", "4e", 0.3898, 0.6028, 0.224], ["As", "4e", 0.0682, 0.743, 0.8933], ["As", "4e", 0.2383, 0.5099, 0.4311], ["As", "4e", 0.2451, 0.5036, 0.939], ["As", "4e", 0.3857, 0.5732, 0.7195]], "relaxed_in": "revPBE+D3", "starting_structure": "a measured one from the Crystallography Open Database", "before_relaxation": {"space_group": "P2_1/c", "cell": {"a": 9.287, "b": 7.691, "c": 8.01, "beta": 102.28}, "sites": [["Zn", "4e", 0.0809, 0.2479, 0.3957], ["Zn", "4e", 0.3925, 0.5963, 0.2207], ["As", "4e", 0.0691, 0.7468, 0.8919], ["As", "4e", 0.2401, 0.513, 0.4345], ["As", "4e", 0.2414, 0.5082, 0.9368], ["As", "4e", 0.3803, 0.5776, 0.7226]]}}, "measured": ["Measured at an unlisted temperature: a = 9.287 Å, b = 7.691 Å, c = 8.010 Å and β = 102.28° (Fleet, Acta Crystallographica B 30, 122, 1974; COD 2106677). The relaxed volume is 2.7% smaller. In the measured cell, the relaxed fractional coordinates put every atom within 0.07 Å of its measured place."], "notes_on_the_results": {"notes": ["Relaxed ZnAs₂: space group P2_1/c, 24 atoms in the primitive cell, 22.67 Å³ per atom, 5.25 g/cm³", "Neighbours: Zn1 has 4 As (2 at 2.39 and 2 at 2.44 Å) [ZnAs₄ tetrahedron, angles 106 to 112°]. Zn2 has 4 As (1 at 2.43, 1 at 2.46 and 2 at 2.48 Å) [ZnAs₄ tetrahedron, angles 104 to 124°]. As1 has 2 Zn at 2.39 Å and 2 As at 2.42 Å. As2 has 2 As at 2.42 and 2.45 Å and 2 Zn at 2.44 and 2.48 Å. As3 has 2 As at 2.42 and 2.45 Å and 2 Zn at 2.44 and 2.48 Å. As4 has 2 Zn at 2.43 and 2.46 Å and 2 As at 2.45 Å. The shortest Zn–Zn distance is 3.97 Å.", "Formation energy: −0.016 eV per atom, from hcp Zn (space group P6_3/mmc) and grey As (space group R-3m).", "Magnetism: no moments survive from a start with parallel spins.", "Band gap (revPBE+D3): 0.38 eV, direct, at Γ."]}, "run_times": {"this_calculation": ["The learned potential PET-MAD, first guess at the structure, which DFT may not use (24 atoms): 23 s on 4 vCPUs (AMD EPYC).", "revPBE+D3 single point, 3 runs (24 atoms): from 11 s (24 k-points, light settings) to 27 s (3×3×3 k-mesh, spin-polarised) on 4 vCPUs (AMD EPYC), summing to 57 s.", "revPBE+D3 single point, 2 runs (24 atoms): 15 s (80 k-points) and 23 s (96 k-points) on 16 vCPUs (AMD EPYC).", "revPBE+D3 relaxation (24 atoms, 36 k-points, 5 steps): 11 s on 16 vCPUs (AMD EPYC).", "revPBE+D3 single point with band energies (24 atoms, 40 k-points, bands at 99 k-points): 21 s on 16 vCPUs (AMD EPYC).", "revPBE+D3 single point with band energies (24 atoms, 40 k-points, bands at 5 k-points): 17 s on 4 vCPUs (AMD EPYC).", "s-dftd3, D3 dispersion energies at several volumes (24 atoms): 1 s on 4 vCPUs (AMD EPYC).", "Together these used 25 vCPU-minutes."]}}